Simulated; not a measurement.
{"formula": "RbSnClF2", "space_group": "Cm", "property": "Mössbauer parameters", "of": {"nucleus": "119Sn"}, "method": {"name": "r²SCAN+rVV10", "program": "dft", "known_error": "In our tests its isomer shifts missed 27 measured ones by 0.12 mm/s on average, and its splittings were typically a quarter off, and too large for tin(II)."}, "notes": ["The parameters are for atoms at rest. Velocities are for the γ ray of 23.87 keV. The splitting has the sign of eQVzz, for the excited level's tabulated quadrupole moment Q of −132 mb (Stone, IAEA, INDC(NDS)-0833, 2021).", "The isomer shift is against CaSnO₃ or SnO₂, from the density at the nucleus by a straight line that is fitted to the measured shifts of 27 sites. How well it ranks similar crystals hasn't been tested.", "Spin–orbit coupling is left out, which can move the gradients at and beside Sn. In our tests it moved some heavy elements' by next to nothing, and Bi's in Bi₂Se₃ by over half.", "The remaining notes are on the crystal's structure and ground state.", "The gap of a halide in r²SCAN+rVV10 is typically 25 to 35% too narrow, by our tests."], "caution": "The crystal's structure or ground state is in some doubt; see the notes after the results.", "structure": {"cell": {"a": 6.671, "b": 6.633, "c": 5.882, "beta": 108.81}, "sites": [["Rb", "2a", 0, 0, 0], ["Sn", "2a", 0.4144, 0, 0.6223], ["Cl", "2a", 0.5151, 0, 0.0935], ["F", "4b", 0.1506, 0.2814, 0.7023]], "relaxed_in": "r²SCAN+rVV10", "starting_structure": "a calculated one, made by putting other elements into a structure from the Materials Project or the Crystallography Open Database and relaxing it with the learned potential PET-OMat"}, "values": {"sites": {"Sn": {"isomer_shift_mm_per_s": 3.44, "quadrupole_splitting_mm_per_s": 1.84, "Vzz_1e21_V_per_m2": -21.8, "asymmetry": 0.3, "Vzz_axis": "at 50° to its shortest bond (to F)"}}}, "ground_state": {"method": "r²SCAN+rVV10", "program": "dft", "energy_above_hull_meV_per_atom": 53, "magnetic_order": "none"}, "notes_on_the_results": {"notes": ["By Löwdin's projections, Sn's valence shell holds 1.75 s and 1.25 p electrons, of which the p orbital along the axis of Vzz holds 0.57 electrons, and the two across it 0.34 each on average. These counts move charge from anions to cations, so they compare only between sites with like neighbours, and to about 0.03 electron. In our tests such counts followed large changes of a gradient, but not always those of about 10%. In a few test crystals an s electron was worth about +3.6 mm/s of shift, and a p electron −0.4.", "The remaining notes are on the crystal's structure and ground state.", "The crystal's relaxation moved far from the starting structure."]}, "run_times": {"this_property": ["r²SCAN+rVV10 single point with electric field gradients (5 atoms, 320 k-points): 19 s on 4 vCPUs (Intel Xeon).", "r²SCAN+rVV10 single point (5 atoms, 320 k-points): 19 s on 4 vCPUs (Intel Xeon).", "Together these used 2.5 vCPU-minutes."]}}